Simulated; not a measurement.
{"formula": "BaSn3S4", "space_group": "Pm", "property": "electric field gradients and quadrupole couplings", "method": {"name": "r²SCAN+rVV10", "program": "dft", "known_error": "In our tests on 74 crystals, 83 quadrupole couplings of various elements lay typically 10% from the measured ones, and within 25% four times in five, though small ones can be far off."}, "notes": ["The gradients are for atoms at rest. Vzz is the tensor's principal value of largest size. A coupling is the size of eQVzz/h, for the isotope's tabulated quadrupole moment Q (Stone, IAEA, INDC(NDS)-0833, 2021). A site's number counts its element's sites in the structure's order.", "Spin–orbit coupling is left out, which can move the gradients at and beside Sn. In our tests it moved some heavy elements' by next to nothing, and Bi's in Bi₂Se₃ by over half."], "caution": "Some of these results are doubtful; see the notes after them.", "values": {"sites": {"Ba": {"Vzz_1e21_V_per_m2": -8.45, "asymmetry": 0.51, "isotope": "137Ba", "quadrupole_coupling_size_MHz": 48.2, "highest_NQR_line_MHz": 25.2}, "Sn1": {"Vzz_1e21_V_per_m2": -8.11, "asymmetry": 0.87}, "Sn2": {"Vzz_1e21_V_per_m2": -15.1, "asymmetry": 0.11}, "Sn3": {"Vzz_1e21_V_per_m2": -18.1, "asymmetry": 0.15}, "S1": {"Vzz_1e21_V_per_m2": -8.1, "asymmetry": 0.55, "Vzz_axis": "at 85° to its shortest bond (to Sn)", "isotope": "33S", "quadrupole_coupling_size_MHz": 13.6, "highest_NQR_line_MHz": 7.13}, "S2": {"Vzz_1e21_V_per_m2": -6.55, "asymmetry": 0.47, "Vzz_axis": "at 78° to its shortest bond (to Sn)", "isotope": "33S", "quadrupole_coupling_size_MHz": 11.0, "highest_NQR_line_MHz": 5.69}, "S3": {"Vzz_1e21_V_per_m2": 9.16, "asymmetry": 0.22, "Vzz_axis": "along c (towards a neighbouring Sn)", "isotope": "33S", "quadrupole_coupling_size_MHz": 15.4, "highest_NQR_line_MHz": 7.74}, "S4": {"Vzz_1e21_V_per_m2": -6.09, "asymmetry": 0.3, "Vzz_axis": "at 70° to its shortest bond (to Sn)", "isotope": "33S", "quadrupole_coupling_size_MHz": 10.2, "highest_NQR_line_MHz": 5.19}}}, "structure": {"cell": {"a": 4.485, "b": 4.088, "c": 11.506, "beta": 91.36}, "sites": [["Ba", "1a", 0, 0, 0], ["Sn", "1a", 0.2114, 0, 0.5109], ["Sn", "1b", 0.5421, 0.5, 0.7192], ["Sn", "1b", 0.7378, 0.5, 0.2432], ["S", "1a", 0.3734, 0, 0.2508], ["S", "1a", 0.92, 0, 0.7242], ["S", "1b", 0.4952, 0.5, 0.9392], ["S", "1b", 0.8496, 0.5, 0.4585]], "relaxed_in": "r²SCAN+rVV10", "starting_structure": "a calculated one from the Materials Project"}, "ground_state": {"method": "r²SCAN+rVV10", "program": "dft", "energy_above_hull_meV_per_atom": 43, "magnetic_order": "none"}, "notes_on_the_results": {"notes": ["By Löwdin's projections, S1's p orbital along the axis of Vzz holds 1.69 electrons, and the two across it 1.48 each on average; S2's p orbital along the axis of Vzz holds 1.66 electrons, and the two across it 1.49 each on average; S3's p orbital along the axis of Vzz holds 1.43 electrons, and the two across it 1.66 each on average. These counts move charge from anions to cations, so they compare only between sites with like neighbours, and to about 0.03 electron. In our tests such counts followed large changes of a gradient, but not always those of about 10%.", "Where the asymmetry is near 1, Vzz's sign and axis say little.", "The remaining notes are on the crystal's structure and ground state.", "At its size, the gap in r²SCAN+rVV10 is typically 20 to 40% too narrow, by our tests, and can be under half the real one."]}, "run_times": {"this_property": ["r²SCAN+rVV10 single point with electric field gradients (8 atoms, 196 k-points): 29 s on 4 vCPUs (AMD EPYC).", "r²SCAN+rVV10 single point (8 atoms, 196 k-points): 32 s on 4 vCPUs (AMD EPYC).", "Together these used 4.1 vCPU-minutes."]}}